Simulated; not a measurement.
{"formula": "Ag2CrO4", "space_group": "Fddd", "property": "electric field gradients and quadrupole couplings", "method": {"name": "r²SCAN", "program": "dft", "known_error": "In our tests on 74 crystals, 83 quadrupole couplings of various elements lay typically 10% from the measured ones, and within 25% four times in five, though small ones can be far off."}, "notes": ["The gradients are for atoms at rest. Vzz is the tensor's principal value of largest size. A coupling is the size of eQVzz/h, for the isotope's tabulated quadrupole moment Q (Stone, IAEA, INDC(NDS)-0833, 2021)."], "values": {"sites": {"Ag": {"Vzz_1e21_V_per_m2": 9.85, "asymmetry": 0.79}, "Cr": {"Vzz_1e21_V_per_m2": 0.49, "asymmetry": 0.66, "isotope": "53Cr", "quadrupole_coupling_size_MHz": 1.79, "highest_NQR_line_MHz": 0.956}, "O": {"Vzz_1e21_V_per_m2": 3.77, "asymmetry": 0.73, "Vzz_axis": "at 16° to its shortest bond (to Cr)", "isotope": "17O", "quadrupole_coupling_size_MHz": 2.33, "highest_NQR_line_MHz": 0.644}}}, "measured": ["Measured on Ag2CrO4 (Pnma): field gradient asymmetry 0.28 (for Cr, at 295 K, by nuclear magnetic resonance).", "Measured on Ag2CrO4 (Pnma): quadrupole coupling 4.1 MHz (for Cr, for ⁵³Cr, at 295 K, by nuclear magnetic resonance)."], "structure": {"origin_choice": 2, "cell": {"a": 6.415, "b": 9.897, "c": 12.155}, "sites": [["Ag", "16f", 0.125, 0.471, 0.125], ["Cr", "8a", 0.125, 0.125, 0.125], ["O", "32h", 0.0244, 0.2761, 0.4517]], "relaxed_in": "r²SCAN", "starting_structure": "a calculated one from the Open Quantum Materials Database"}, "ground_state": {"method": "r²SCAN", "program": "dft", "energy_above_hull_meV_per_atom": 8, "magnetic_order": "none"}, "notes_on_the_results": {"notes": ["By Löwdin's projections, O's p orbital along the axis of Vzz holds 1.53 electrons, and the two across it 1.65 each on average. These counts move charge from anions to cations, so they compare only between sites with like neighbours, and to about 0.03 electron. In our tests an imbalance of under 0.2 electron followed the gradient poorly.", "The remaining notes are on the crystal's structure and ground state.", "The crystal lies 8 meV per atom above another structure of this formula, one built by analogy with a form of Ag₂MoO₄, in space group Fd-3m.", "Another structure of this formula, a measured one (COD 1509782) in space group Pnma, lies 6 meV per atom below the crystal.", "At its size, the gap in r²SCAN is typically 20 to 40% too narrow, by our tests, and can be under half the real one."]}, "run_times": {"this_property": ["r²SCAN single point with electric field gradients (14 atoms, 180 k-points): 16 s on 4 vCPUs (AMD EPYC).", "r²SCAN single point (14 atoms, 180 k-points): 23 s on 4 vCPUs (AMD EPYC).", "Together these used 2.6 vCPU-minutes."]}}